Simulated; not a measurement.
{"formula": "Ce3Y2ThS6", "space_group": "C2/m", "property": "relaxed structure and formation energy", "method": {"name": "r²SCAN", "program": "our DFT code", "known_error": "On compounds other than oxides and halides in our tests, it missed measured formation enthalpies by 0.06 eV per atom and volumes by 1.6% on average. Its competing phases and elements may have used any of our builds. Put on one zero, their energies agreed within 0.13 meV per atom in nine of ten, but about one magnetic run in fifty ended in another state."}, "notes": ["A learned potential took the relaxation's first steps, and DFT finished it. No distortion of lower symmetry was looked for, except any that an order of spins or orbitals brings, so the crystal may be unstable against one.", "The values with spin–orbit coupling rest on a further run, with no atom moved and the spins started along c. All the others leave it out. In our tests on ThN and ThTe, the coupling raised the formation energy by 0.01 eV per atom in our DFT code, but by 0.06 and 0.03 in VASP.", "The hull is built from a list of measured and predicted phases of these elements, in the same method. Most of those were relaxed by a learned potential and then loosely by DFT, which in a few left the potential's cell as it was.", "In our tests the cohesive energies of 22 transition metals missed by 0.4 eV per atom on average, and a compound carries its elements' errors in proportion.", "In our tests the cohesive energies of Th to Cm missed by up to 1 eV per atom.", "The states at the Fermi level are averaged over about 0.1 eV.", "A label such as Ce1 counts that element's sites, in the structure's order.", "Our list of phases has no other structure of this formula, so none was compared.", "r²SCAN leaves the 4f electron of trivalent Ce at the Fermi level, which can make an insulator a metal. A partly filled 4f shell has several states in r²SCAN, and a calculation can end in one that is up to 0.1 eV per atom above the lowest.", "Thorium has no stable isotope, so this crystal is radioactive.", "r²SCAN can give a metal moments that are too large, or that the real one lacks, and can choose the wrong order.", "The moment on Ce is the spin alone, without the orbital moment, which opposes the spin and is usually larger."], "caution": "Some of these results are doubtful; see the notes after them.", "structure": {"cell": {"a": 17.542, "b": 4.001, "c": 8.1, "beta": 103.14}, "sites": [["Ce", "2a", 0, 0, 0], ["Ce", "4i", 0.3368, 0, 0.6672], ["Y", "4i", 0.3338, 0, 0.1668], ["Th", "2c", 0, 0, 0.5], ["S", "4i", 0.1708, 0, 0.075], ["S", "4i", 0.1685, 0, 0.5967], ["S", "4i", 0.4945, 0, 0.2473]], "relaxed_in": "r²SCAN", "before_relaxation": {"source": "a calculated one from the Alexandria database", "space_group": "C2/m", "cell": {"a": 17.407, "b": 3.985, "c": 8.005, "beta": 103.25}, "sites": [["Ce", "2a", 0, 0, 0], ["Ce", "4i", 0.3352, 0, 0.6662], ["Y", "4i", 0.3332, 0, 0.1666], ["Th", "2c", 0, 0, 0.5], ["S", "4i", 0.1692, 0, 0.0782], ["S", "4i", 0.1685, 0, 0.5926], ["S", "4i", 0.4962, 0, 0.2455]]}}, "values": {"formation_energy_eV_per_atom": -2.268, "energy_above_hull_meV_per_atom": 8, "cohesive_energy_eV_per_atom": 5.92, "band_gap_eV": 0.0, "states_at_fermi_level_per_eV_per_atom": 0.68, "unenhanced_sommerfeld_coefficient_mJ_per_K2_per_mol_of_atoms": 1.61, "density_g_per_cm3": 6.13, "volume_Å3_per_atom": 23.07, "magnetic_order": "antiferromagnetic", "kind_of_order_is_decided_in_this_method": false, "net_moment_μB_per_formula_unit": 0.0, "formation_energy_with_spin_orbit_eV_per_atom": -2.263, "band_gap_with_spin_orbit_eV": 0.0, "states_at_fermi_level_with_spin_orbit_per_eV_per_atom": 0.7, "dimensions_of_bonding": 3, "is_polar": false, "nearest_neighbours_Å": {"Y–S": 2.74, "Ce–S": 2.85, "Th–S": 2.85}, "neighbours": {"Ce1": "6 S (4 at 2.85 and 2 at 2.92 Å) [CeS₆ octahedron]", "Ce2": "6 S (2 at 2.88, 2 at 2.91 and 2 at 2.92 Å) and 2 Th at 3.97 Å [CeS₆ octahedron, angles 86 to 93°]", "Y": "6 S (1 at 2.74, 2 at 2.78 and 3 at 2.79 Å) [YS₆ octahedron]", "Th": "6 S (4 at 2.85 and 2 at 2.88 Å), 6 Ce (4 at 3.97 and 2 at 4.05 Å) and 2 Th at 4.00 Å [ThS₆ octahedron, angles 87 to 93°]", "S1": "3 Y at 2.79 Å and 3 Ce at 2.92 Å", "S2": "2 Y at 2.78 Å, 3 Ce (1 at 2.88 and 2 at 2.91 Å) and 1 Th at 2.88 Å", "S3": "1 Y at 2.74 Å, 3 Ce (2 at 2.85 and 1 at 2.88 Å) and 2 Th at 2.85 Å"}, "shortest_distances_of_other_pairs_Å": {"Ce–Ce": 3.99}, "lowest_mixture_of_other_formulas": [{"formula": "CeYS2", "space_group": "R-3m", "share_of_atoms": 0.667, "formation_energy_eV_per_atom": -2.317, "structure_is_by_analogy": true}, {"formula": "CeS", "space_group": "Fm-3m", "share_of_atoms": 0.167, "formation_energy_eV_per_atom": -2.349, "structure_is_from": "the Materials Project"}, {"formula": "ThS", "space_group": "Fm-3m", "share_of_atoms": 0.167, "formation_energy_eV_per_atom": -2.041, "structure_is_from": "the Materials Project"}], "energy_above_that_mixture_meV_per_atom": 8}, "notes_on_the_results": {"notes": ["Through its 6 S, Ce1 shares edges with 6 Ce, 4 Y and 2 Th, and corners with 2 Y and 4 Th. Through its 6 S, Ce2 shares edges with 6 Ce, 4 Y and 2 Th, and corners with 5 Y and 1 Th. Through its 6 S, Y shares edges with 6 Ce, 4 Y and 2 Th, and corners with 6 Ce. Through its 6 S, Th shares edges with 6 Ce, 4 Y and 2 Th, and corners with 6 Ce.", "The formation energy is relative to fcc Ce, hcp Y (ferromagnetic in r²SCAN, unlike the real metal; the moments lower that metal by about 40 meV per Y atom), fcc Th and orthorhombic S₈.", "The magnetic order is undecided, since the lowest states are too close to rank with confidence."]}, "run_times": {"relaxation_and_ground_state": ["The learned potential PET-MAD, first guess at the structure, which DFT may not use (12 atoms): 18 s on 4 vCPUs (AMD EPYC).", "Our DFT code, r²SCAN single point, with its SCF unconverged (12 atoms, 36 k-points, spin-polarised): 4.4 min on 4 vCPUs (Intel Xeon).", "Our DFT code, r²SCAN single point, 12 runs (spin-polarised): from 51 s (12 atoms, 160 k-points, light settings) to 26 min (24 atoms, 80 k-points, light settings) on 16 vCPUs (Intel Xeon), summing to 60 min.", "Our DFT code, r²SCAN relaxation (12 atoms, 160 k-points, spin-polarised, 6 steps): 9.8 min on 16 vCPUs (Intel Xeon).", "Our DFT code, r²SCAN single point (12 atoms, 160 k-points, light settings): 32 s on 4 vCPUs (Intel Xeon).", "Our DFT code, r²SCAN single point, 6 runs (24 atoms, spin-polarised): from 1.8 min (96 k-points, light settings) to 4.9 min (144 k-points) on 16 vCPUs (Intel Xeon), summing to 18 min.", "Our DFT code, r²SCAN relaxation, 2 runs (24 atoms, spin-polarised): 5.7 min (144 k-points, 4 steps) and 14 min (80 k-points, 6 steps) on 16 vCPUs (Intel Xeon).", "Our DFT code, r²SCAN single point with band energies (24 atoms, 144 k-points, bands at 250 k-points, spin-polarised): 8.3 min on 16 vCPUs (Intel Xeon).", "Our DFT code, r²SCAN single point with density of states (24 atoms, 48 k-points, 384-point k-mesh for the density of states, spin-polarised): 2.4 min on 16 vCPUs (Intel Xeon).", "Our DFT code, r²SCAN+SOC single point with density of states (24 atoms, 48 k-points, 384-point k-mesh for the density of states): 14 min on 16 vCPUs (Intel Xeon).", "Together these used 36 vCPU-hours."]}}